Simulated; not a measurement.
{"formula": "Sc4CoNi2Zn", "space_group": "R-3m", "property": "magnetic moments under pressure", "method": {"name": "r²SCAN, from cells of slightly less and more volume with the shape and atoms relaxed, at 0 K", "program": "dft", "known_error": "In our tests of r²SCAN on three strongly magnetic metals, the net moment's fall with pressure was within 12% of the measured one in two of them, but three times too small in YFe₂, and in 29 crystals whose d ln m/d ln V was 1 or more, another meta-GGA found no magnetic order in half, and typically differed by a factor of two in the rest."}, "notes": ["The remaining notes are on the crystal's structure and ground state.", "r²SCAN puts the magnetic metals Cr, Fe and Co too low in energy beside many of their compounds, so one that has been made can seem unstable, most of all where that element is among its competing phases.", "r²SCAN can give a metal moments that are too large, or that the real one lacks, and can choose the wrong order."], "structure": {"cell": {"a": 4.519, "c": 22.206}, "sites": [["Sc", "6c", 0, 0, 0.121], ["Sc", "6c", 0, 0, 0.3718], ["Co", "3a", 0, 0, 0], ["Ni", "6c", 0, 0, 0.2503], ["Zn", "3b", 0, 0, 0.5]], "relaxed_in": "r²SCAN", "starting_structure": "a calculated one from the Alexandria database"}, "values": {"log_moment_slope_with_log_volume": 2.18, "hydrostatic_bulk_modulus_GPa": 99.0}, "ground_state": {"method": "r²SCAN", "program": "dft", "energy_above_hull_meV_per_atom": 25, "magnetic_order": "antiferromagnetic"}, "notes_on_the_results": {"notes": ["With 2% less and more volume (steps of 0.02 in ln V), and the shape and atoms relaxed, in the same magnetic order, the pressure changes by +2.06 and −1.90 GPa, which is a bulk modulus of 99.0 GPa. Each 1% of volume changes a by 0.33% and c by 0.34%.", "The integral of the spin density's size, which is 0.45 μB per atom, changes by −4.45% when squeezed and by +4.28% when stretched, so d ln m/d ln V is 2.18."]}, "run_times": {"this_property": ["r²SCAN relaxation in a fixed cell, 5 runs (16 atoms, 432 k-points, spin-polarised): from 30 s (1 step) to 62 s (3 steps) on 16 vCPUs (AMD EPYC), summing to 3.9 min."]}}